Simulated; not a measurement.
{"formula": "Y3ScPd2", "space_group": "Immm", "property": "magnetic ground state among collinear orders", "method": {"name": "r²SCAN", "program": "dft", "known_error": "On metals with no moment on V to Ni or in an f shell in our tests, it told rightly whether a magnet has a net moment or is an antiferromagnet in 4 of 7, gave moments to 7 of 18 that have no magnetic order, and made weak magnets' moments several times too large. Its competing phases and elements may have used any of our builds. Put on one zero, their energies agreed within 0.13 meV per atom in nine of ten, but about one magnetic run in fifty ended in another state."}, "caution": "Some of these results are doubtful; see the notes after them.", "structure": {"cell": {"a": 4.225, "b": 4.855, "c": 14.442}, "sites": [["Y", "2a", 0, 0, 0], ["Y", "4j", 0.5, 0, 0.1855], ["Sc", "2c", 0.5, 0.5, 0], ["Pd", "4j", 0.5, 0, 0.3764]], "relaxed_in": "r²SCAN", "starting_structure": "a calculated one from the Alexandria database"}, "values": {"magnetic_order": "none", "kind_of_order_is_decided_in_this_method": true, "net_moment_μB_per_formula_unit": 0.0}, "ground_state": {"method": "r²SCAN", "program": "dft", "energy_above_hull_meV_per_atom": 102}, "notes_on_the_results": {"notes": ["Started from a learned potential's guess instead, DFT relaxes the crystal into another form, with space group Immm and 24.43 Å³ per atom, which is 20 meV per atom lower, and which the energy above the hull doesn't count.", "No lower state came from starting with parallel or opposed spins."]}}